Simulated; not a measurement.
{"property": "hyperfine couplings of a paramagnetic defect, as ESR and ENDOR would see them", "host": "monoclinic HfO₂", "formula": "HfO2", "defect": "Ti on a site of Hf next to an interstitial N", "symbol": "Ti_Hf–N_i", "charge": 2, "spin_S": "1/2", "method": "Every coupling is calculated by DFT, and not measured, in the plane-wave PAW program VASP 6.6.1 (a patched build), with the tensors as in Szász, Hornos, Marsman and Gali (Phys. Rev. B 88, 075202). Each is under its method's name: the screened hybrid HSE06; DD-PBE0, an unscreened hybrid with a share of 1/ε∞ = 0.22 of exact exchange (with ε∞ from r²SCAN in our DFT code); the meta-GGA r²SCAN; or the GGA PBEsol. With less exact exchange a trapped carrier tends to spread further. The cell has 144 sites, on r²SCAN's lattice from our DFT code, with the Γ point alone, a cutoff of 400 eV and the PAW files Hf_sv, N, O and Ti_sv. The starting structure and the spin came from an earlier search over sites, shapes and spins, in r²SCAN and HSE06 in our DFT code. HSE06 relaxed it at that spin, aiming at forces under 0.05 eV/Å. Each method was then made self-consistent at that one structure and spin, from HSE06's orbitals. The contact term includes VASP's perturbative term for the core's polarisation at N, O and Ti, which VASP finds with a GGA's potential in every method. It leaves out the frozen core's polarisation at Hf. No quadrupole coupling is given for Hf, as the field gradient there depends too much on the PAW file or on spin–orbit coupling. The calculation is scalar-relativistic, with no spin–orbit coupling, and so has no g shift and no orbital term. It has no vibrations either. Nuclear spins, moments and abundances are from EasySpin's table, after Stone (IAEA INDC(NDS)-0658 and 0650).", "lab_check": "For nuclei other than transition-metal guests' own, the method passed its check against 73 measured couplings of 45 centres: HSE06's median error in a coupling's size was 7%, with 65 within 30%. DD-PBE0's was 7%, r²SCAN's 10% and PBEsol's 19%. HSE06's median error in 16 measured quadrupole couplings' sizes was 8%, and 58 of 71 centres had the point group of their source's model. Signs weren't checked, and many of the measured values were read from abstracts or from others' tables. Another 8 measured centres have no finished calculation.", "known_error": "In tests in HSE06 on a few centres, the largest coupling of the atom with the most spin changed by up to 7% in a cell twice as large (5 centres, in SiC, AlN, Si₃N₄ and HfO₂), by up to 3% with a higher cutoff and finer grids (9 centres), and by under 1% when relaxed further (10). In the first two of those tests, weaker couplings changed by up to 11% and 6%. All of those were at the Γ point. For five more centres in smaller cells of InGaZnO₄, In₂O₃ and ZnO, three of them at a mean-value point, the higher cutoff and finer grids changed none by over 4%. In narrower gaps the spin reaches further, and the errors are larger: for Se⁺ in Si, in PBEsol, 512 sites on a mesh changed the nearest Si's coupling by about 20%, and a weaker one by over a factor of two. Each PAW file was tested on a few small radicals or free ions, against all-electron X2C in PySCF in the same functional, with the coupling's operator by our own code. Each isotope below has VASP's error in a for the worst test with s-like spin, and for the worst with pure p or d spin, whose a comes from polarisation alone, where there was such a test. Those errors are percentages of the all-electron HSE06 value, and a positive one lies on the side away from zero. With p or d spin, much of r²SCAN's and PBEsol's difference from HSE06 in a is this error in the core's treatment, so b and the atoms' spins compare the functionals more fairly. The field gradients weren't tested in that way. Quadrupole couplings of B, Zn, Ga, Ge and In may be somewhat off. Searching 61 defects again, with three times the random moves, found a lower state at 7 of their 183 stable charges (4%).", "definitions": "Couplings are for H = S·A·I, with the state's whole spin S, and include the sign of the isotope's magnetic moment. The isotropic part a is the contact term. The axial part b is half of the dipolar principal value of largest size, so an axial tensor has a + 2b along its axis and a − b across it. At g = 2, 28.0 MHz splits a line by 1 mT. Vzz is the electric field gradient's principal value of largest size, and η is |Vxx − Vyy|/|Vzz|. In the methods other than HSE06, b and Vzz are from the principal values whose axes lie nearest to HSE06's. An atom's spin is the net spin, in electrons, of all the space that is nearer to it than to any other atom, so a vacancy's is shared among its neighbours. The parts by angular momentum are those within its PAW sphere, which misses much of a diffuse orbital and can take in some of a neighbour's. Places are in Å from the defect's middle. They and the axes are in the Cartesian frame of the primitive cell below. A small v is a vacancy.", "structure_in_HSE06": {"in_words": "One Ti lies 0.37 Å from a 7-fold site of Hf, with 7 O at 1.88 to 2.22 Å and 1 N at 2.59 Å. One N lies between the sites, with 2 O at 1.35 to 1.36 Å, 3 Hf at 2.43 to 2.93 Å and 1 Ti at 2.59 Å. Those two atoms are 2.59 Å apart.", "atoms_as_element_x_y_z_spin": ["Ti 1.17 0.00 -0.55 0.00", "N -1.17 0.00 0.55 0.68", "O -0.82 -0.88 -0.41 0.13", "O -0.52 1.16 0.32 0.11", "O 2.45 1.12 -1.37 0.00", "O 1.89 -1.44 -1.60 0.00", "O 0.16 0.65 -2.16 0.00", "O 1.51 -1.37 0.91 0.00", "O 1.88 1.09 1.12 0.00", "Hf -2.45 -0.39 2.58 -0.01", "O -3.23 1.14 1.24 0.02", "O -1.40 -2.06 1.99 0.01", "O -0.78 0.75 2.95 0.01", "O -2.70 1.16 -1.39 0.00", "O -3.64 -1.44 0.98 0.00", "Hf -2.14 -2.69 0.09 0.00", "Hf -2.20 2.69 0.01 0.01"]}, "spin_on_all_atoms_by_element": {"HSE06": {"Hf": 0.01, "N": 0.68, "O": 0.3, "Ti": 0.0}, "DD-PBE0": {"Hf": 0.02, "N": 0.67, "O": 0.31, "Ti": 0.0}, "r²SCAN": {"Hf": 0.02, "N": 0.66, "O": 0.31, "Ti": 0.01}, "PBEsol": {"Hf": 0.03, "N": 0.61, "O": 0.35, "Ti": 0.01}}, "isotopes": {"¹⁴N": {"I": "1", "γ/2π_MHz/T": 3.078, "Q_barn": 0.02044, "natural_abundance_percent": 99.632, "tests_on_radicals": {"with s-like spin": {"all_electron_a_in_HSE06_MHz": 127, "VASP's_error_percent": {"HSE06": 2, "r²SCAN": 13, "PBEsol": 5}}, "with pure p spin": {"all_electron_a_in_HSE06_MHz": 26.2, "VASP's_error_percent": {"HSE06": 6, "r²SCAN": 67, "PBEsol": 22}}, "VASP's_error_in_b_in_HSE06_percent": 3}}, "⁴⁷Ti": {"I": "5/2", "γ/2π_MHz/T": -2.404, "Q_barn": 0.302, "natural_abundance_percent": 7.44, "tests_on_radicals": {"with pure d spin": {"all_electron_a_in_HSE06_MHz": 54.8, "VASP's_error_percent": {"HSE06": 21, "r²SCAN": -7}}, "with s-like spin": {"all_electron_a_in_HSE06_MHz": -40.1, "VASP's_error_percent": {"HSE06": -18, "r²SCAN": 28, "PBEsol": -20}}, "VASP's_error_in_b_in_HSE06_percent": 6}}, "¹⁷O": {"I": "5/2", "γ/2π_MHz/T": -5.774, "Q_barn": -0.0256, "natural_abundance_percent": 0.038, "tests_on_radicals": {"with s-like spin": {"all_electron_a_in_HSE06_MHz": -275, "VASP's_error_percent": {"HSE06": 3, "r²SCAN": 15, "PBEsol": 6}}, "with pure p spin": {"all_electron_a_in_HSE06_MHz": -58.8, "VASP's_error_percent": {"HSE06": 5, "r²SCAN": 69, "PBEsol": 19}}, "VASP's_error_in_b_in_HSE06_percent": 2}}, "¹⁷⁷Hf": {"I": "7/2", "γ/2π_MHz/T": 1.728, "Q_barn": 3.37, "natural_abundance_percent": 18.6, "tests_on_radicals": {"with pure d spin": "none", "with s-like spin": {"all_electron_a_in_HSE06_MHz": 511, "VASP's_error_percent": {"HSE06": 10, "r²SCAN": 10, "PBEsol": 12}}, "VASP's_error_in_b_in_HSE06_percent": -7}}}, "about_the_shells": "No symmetry was imposed on the runs. The approximate point group has those of the crystal's operations that keep the nearby atoms within 0.07 Å (0.2 Å in a flexible network, if its bonds match), and the main spins and their couplings within 15%, in HSE06 or on a mesh if one was run. Spins and tensors are averaged over it, since the supercell and its k-point often have less symmetry than the defect. Where they split like nuclei by more than that, the group found is too low. A shell is the nuclei of one element that lie about as far from the defect's middle and whose principal values match within about 5% of the largest, by symmetry or by chance. Its values are their mean, and its place, neighbours and axis are those of one of them. Only the defect's own atoms, those with the most spin and the most strongly coupled are given, and none that lies nearly as close to the defect's image in the next cell. The values are for one frozen structure, whose spin can be gathered on fewer atoms than ESR finds. A real centre that hops or tunnels between like distortions shows their average, and one on another of the host's sites may differ.", "approximate_point_group": "C1", "shells": [{"nucleus": "¹⁴N", "count": 1, "role": "the defect's own and the one with the most spin in HSE06", "place_Å": "-1.17 0.00 0.55", "neighbours": "2 O at 1.35 to 1.36 Å, 3 Hf at 2.43 to 2.93 Å and 1 Ti at 2.59 Å", "spin_on_each_atom": {"HSE06": 0.68, "DD-PBE0": 0.673, "r²SCAN": 0.663, "PBEsol": 0.607}, "spin_in_its_sphere_in_HSE06": {"s": 0.024, "p": 0.503}, "isotropic_a_MHz": {"HSE06": 45.3, "DD-PBE0": 42.8, "r²SCAN": 62.7, "PBEsol": 26.6}, "core's_part_of_a_in_HSE06_MHz": -42.2, "axial_b_MHz": {"HSE06": 42.8, "DD-PBE0": 42.4, "r²SCAN": 42.9, "PBEsol": 37.5}, "principal_values_in_HSE06_MHz": [131, 3.38, 1.61], "axis_of_b_in_HSE06": "0.77 -0.32 0.55", "quadrupole_coupling_eQVzz/h_MHz": {"HSE06": 5.11, "DD-PBE0": 5.11, "r²SCAN": 5.11, "PBEsol": 4.97}, "η_in_HSE06": 0.38}, {"nucleus": "⁴⁷Ti", "count": 1, "role": "the defect's own", "place_Å": "1.17 0.00 -0.55", "from_the_nearest_atom_with_the_most_spin_Å": 2.59, "neighbours": "7 O at 1.88 to 2.22 Å and 1 N at 2.59 Å", "spin_on_each_atom": {"HSE06": 0.003, "DD-PBE0": 0.004, "r²SCAN": 0.006, "PBEsol": 0.013}, "spin_in_its_sphere_in_HSE06": {"s": 0.001, "d": 0.002}, "isotropic_a_MHz": {"HSE06": -2.54, "DD-PBE0": -2.6, "r²SCAN": -3.08, "PBEsol": -3.04}, "core's_part_of_a_in_HSE06_MHz": 0.14, "axial_b_MHz": {"HSE06": -0.37, "DD-PBE0": -0.38, "r²SCAN": -0.36, "PBEsol": -0.41}, "principal_values_in_HSE06_MHz": [-3.28, -2.48, -1.84], "quadrupole_coupling_eQVzz/h_MHz": {"HSE06": -34.8, "DD-PBE0": -34.9, "r²SCAN": -34.5, "PBEsol": -34.0}, "η_in_HSE06": 0.79}, {"nucleus": "¹⁷O", "count": 1, "place_Å": "-0.82 -0.88 -0.41", "from_the_nearest_atom_with_the_most_spin_Å": 1.35, "neighbours": "1 N at 1.35 Å, 1 Ti at 2.18 Å and 2 Hf at 2.30 to 2.43 Å", "spin_on_each_atom": {"HSE06": 0.134, "DD-PBE0": 0.136, "r²SCAN": 0.135, "PBEsol": 0.144}, "spin_in_its_sphere_in_HSE06": {"s": 0.002, "p": 0.1}, "isotropic_a_MHz": {"HSE06": -16.6, "DD-PBE0": -15.4, "r²SCAN": -24.7, "PBEsol": -7.01}, "core's_part_of_a_in_HSE06_MHz": 19.0, "axial_b_MHz": {"HSE06": -25.7, "DD-PBE0": -25.7, "r²SCAN": -25.2, "PBEsol": -25.3}, "principal_values_in_HSE06_MHz": [-68.0, 10.4, 7.91], "axis_of_b_in_HSE06": "0.78 -0.32 0.54", "quadrupole_coupling_eQVzz/h_MHz": {"HSE06": -11.2, "DD-PBE0": -11.1, "r²SCAN": -11.1, "PBEsol": -10.3}, "η_in_HSE06": 0.25}, {"nucleus": "¹⁷O", "count": 1, "place_Å": "-0.52 1.16 0.32", "from_the_nearest_atom_with_the_most_spin_Å": 1.36, "neighbours": "1 N at 1.36 Å, 1 Ti at 2.22 Å and 2 Hf at 2.29 to 2.40 Å", "spin_on_each_atom": {"HSE06": 0.115, "DD-PBE0": 0.116, "r²SCAN": 0.118, "PBEsol": 0.128}, "spin_in_its_sphere_in_HSE06": {"s": 0.002, "p": 0.084}, "isotropic_a_MHz": {"HSE06": -14.8, "DD-PBE0": -13.9, "r²SCAN": -22.7, "PBEsol": -6.88}, "core's_part_of_a_in_HSE06_MHz": 16.0, "axial_b_MHz": {"HSE06": -22.3, "DD-PBE0": -22.3, "r²SCAN": -22.1, "PBEsol": -22.6}, "principal_values_in_HSE06_MHz": [-59.4, 8.74, 6.2], "axis_of_b_in_HSE06": "0.73 -0.34 0.59", "quadrupole_coupling_eQVzz/h_MHz": {"HSE06": -11.6, "DD-PBE0": -11.6, "r²SCAN": -11.6, "PBEsol": -10.7}, "η_in_HSE06": 0.4}, {"nucleus": "¹⁷⁷Hf", "count": 1, "place_Å": "-2.20 2.69 0.01", "from_the_nearest_atom_with_the_most_spin_Å": 2.93, "neighbours": "7 O at 2.03 to 2.29 Å and 1 N at 2.93 Å", "spin_on_each_atom": {"HSE06": 0.006, "DD-PBE0": 0.006, "r²SCAN": 0.007, "PBEsol": 0.01}, "spin_in_its_sphere_in_HSE06": {"p": 0.001, "d": 0.004}, "isotropic_a_MHz": {"HSE06": 19.2, "DD-PBE0": 19.7, "r²SCAN": 21.0, "PBEsol": 25.1}, "axial_b_MHz": {"HSE06": 1.41, "DD-PBE0": 1.45, "r²SCAN": 1.42, "PBEsol": 1.79}, "principal_values_in_HSE06_MHz": [22.0, 17.8, 17.7], "axis_of_b_in_HSE06": "0.80 -0.60 -0.02"}, {"nucleus": "¹⁷O", "count": 1, "place_Å": "-3.23 1.14 1.24", "from_the_nearest_atom_with_the_most_spin_Å": 2.46, "neighbours": "4 Hf at 2.08 to 2.26 Å", "spin_on_each_atom": {"HSE06": 0.015, "DD-PBE0": 0.016, "r²SCAN": 0.016, "PBEsol": 0.019}, "spin_in_its_sphere_in_HSE06": {"s": 0.001, "p": 0.012}, "isotropic_a_MHz": {"HSE06": -10.6, "DD-PBE0": -10.6, "r²SCAN": -11.2, "PBEsol": -10.8}, "core's_part_of_a_in_HSE06_MHz": 1.93, "axial_b_MHz": {"HSE06": -2.87, "DD-PBE0": -2.9, "r²SCAN": -3.08, "PBEsol": -3.18}, "principal_values_in_HSE06_MHz": [-16.4, -7.74, -7.73], "axis_of_b_in_HSE06": "0.79 -0.45 -0.43", "quadrupole_coupling_eQVzz/h_MHz": {"HSE06": -1.15, "DD-PBE0": -1.14, "r²SCAN": -1.12, "PBEsol": -1.07}, "η_in_HSE06": 0.45}, {"nucleus": "¹⁷⁷Hf", "count": 1, "place_Å": "-1.64 -0.34 -2.63", "from_the_nearest_atom_with_the_most_spin_Å": 3.23, "neighbours": "7 O at 2.03 to 2.43 Å", "spin_on_each_atom": {"HSE06": 0.008, "DD-PBE0": 0.008, "r²SCAN": 0.009, "PBEsol": 0.012}, "spin_in_its_sphere_in_HSE06": {"p": 0.001, "d": 0.006}, "isotropic_a_MHz": {"HSE06": 12.8, "DD-PBE0": 13.2, "r²SCAN": 14.3, "PBEsol": 17.4}, "axial_b_MHz": {"HSE06": 1.31, "DD-PBE0": 1.35, "r²SCAN": 1.33, "PBEsol": 1.64}, "principal_values_in_HSE06_MHz": [15.4, 11.6, 11.4], "axis_of_b_in_HSE06": "0.41 -0.22 0.88"}, {"nucleus": "¹⁷⁷Hf", "count": 1, "place_Å": "-2.45 -0.39 2.58", "from_the_nearest_atom_with_the_most_spin_Å": 2.43, "neighbours": "7 O at 2.06 to 2.28 Å and 1 N at 2.43 Å", "spin_on_each_atom": {"HSE06": -0.007, "DD-PBE0": -0.006, "r²SCAN": -0.007, "PBEsol": -0.005}, "spin_in_its_sphere_in_HSE06": {"p": -0.001, "d": -0.006}, "isotropic_a_MHz": {"HSE06": -7.47, "DD-PBE0": -7.27, "r²SCAN": -8.15, "PBEsol": -6.07}, "axial_b_MHz": {"HSE06": -0.59, "DD-PBE0": -0.57, "r²SCAN": -0.67, "PBEsol": -0.44}, "principal_values_in_HSE06_MHz": [-8.65, -6.99, -6.77], "axis_of_b_in_HSE06": "-0.53 -0.13 0.84"}], "agreement_between_methods": {"about": "Each is against HSE06. The overlap is 1 − Σ|s − s′|/Σ(|s| + |s′|) over all atoms, and is 1 where their spins are the same. The counts and the mean are over the shells above that have a principal value of 5 MHz or more in HSE06, and the mean is of the changes' sizes, in the principal value whose axis lies nearest to that of HSE06's largest. DD-PBE0 has nearly HSE06's share of exact exchange in this host, so their agreement is little test.", "DD-PBE0": {"overlap_of_the_atoms'_spins": 0.99, "shells_with_the_same_sign_of_a": "7 of 7", "same_strongest_shell": true, "mean_change_in_the_largest_principal_value_percent": 2}, "r²SCAN": {"overlap_of_the_atoms'_spins": 0.98, "shells_with_the_same_sign_of_a": "7 of 7", "same_strongest_shell": true, "mean_change_in_the_largest_principal_value_percent": 10}, "PBEsol": {"overlap_of_the_atoms'_spins": 0.93, "shells_with_the_same_sign_of_a": "7 of 7", "same_strongest_shell": true, "mean_change_in_the_largest_principal_value_percent": 20}}, "host_crystal": {"space_group": "P2_1/c", "primitive_cell_Å": ["5.1136 0.0000 -0.0068", "0.0000 5.1816 0.0000", "-0.8647 0.0000 5.2237"], "supercell_matrix": [[-1, 2, -1], [1, 2, 1], [2, -1, -1]], "nearest_image_Å": 12.4}, "run_times": ["a rough start in PBEsol or PBEsol+U, an HSE06 relaxation, and the couplings in HSE06 and then in the three other methods, in VASP (145 atoms): 12,626 s on 16 vCPUs (AMD EPYC)."]}